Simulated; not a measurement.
{"formula": "Ta2O5", "space_group": "C2/c", "property": "point defect", "of": {"defect": "Sn on Ta's site"}, "method": {"name": "HSE06 supercell at one k-point, with the atoms relaxed from where r²SCAN left them after a search in PBEsol, and corrected for its size, with r²SCAN's changes of energy in a larger supercell of 168 atoms", "program": "VASP 6.6.1, with our DFT code for the band gap and the permittivities, and pydefect 0.10.1 for the correction", "known_error": "Only two deep acceptors' levels were checked, which were 0.06 and 0.13 eV deeper than measured; those tests had no larger supercell and no relaxation in the hybrid. This method failed a later check on impurities of many sorts, though it would have passed without the cases in Ge. It missed 11 of 52 measured levels, and we allowed at most a fifth. With each missed one put at a band edge, it was off by 17% of the gap on average, and a guess of mid-gap by 24%. That leaves out 54 more, which it hadn't settled or hadn't been run for. Of the 33 in hosts other than Ge it missed 2, and was off by 9%, against that guess's 24%."}, "notes": ["Charges from +1 to −1 were calculated, in a supercell of 70 atoms whose images lie 9.7 Å apart. There, at one mean-value k-point, away from Γ, VASP relaxed 28 defect structures with PBEsol, and then, with r²SCAN, the best at each charge that the defect held. A relaxation stops, often at its first step in the second functional, once it is predicted to gain under 4 meV more in the first or 8 meV in the second, and that gain is counted. One that runs out of steps may have up to 50 meV left. The size correction (after Kumagai and Oba) uses a static permittivity of 20 to 47 by axis.", "This Sn has no valence electron left to give once the defect's charge is −1, so at +1 the further holes are on the host's atoms. Only the nearest neighbours are listed, so longer bonds may be left out.", "In such a compound of Ta, HSE06's gap may be too wide as well as too narrow, and the levels' depths err with it.", "The remaining notes are on the crystal's structure and ground state.", "In a wide-gap oxide of Ti, V, Nb, Ta, Mo or W, the gap in r²SCAN is typically 0 to 15% below the measured edge of absorption, by our tests."], "caution": "Some of these results are doubtful; see the notes after them.", "values": {"host_band_gap_eV": 4.7, "stable_charges": null, "transition_levels": [{"charges": "+1/0", "above_valence_band_eV": null, "below_conduction_band_eV": null}, {"charges": "0/-1", "above_valence_band_eV": 0.93, "below_conduction_band_eV": 3.77}], "capture_of_a_carrier": {"charge_before": 0, "captures": "electron", "zero_phonon_line_eV": 3.77, "relaxation_energy_eV": 1.61, "mean_phonon_energy_meV": 51, "huang_rhys_factor": 31.9, "classical_barrier_to_nonradiative_capture_eV": 0.72, "emission_peak_if_radiative_eV": 2.16, "emission_width_at_300_K_eV": 0.78}}, "structure": {"cell": {"a": 12.82, "b": 4.867, "c": 5.534, "beta": 103.83}, "sites": [["Ta", "8f", 0.1403, 0.2463, 0.2653], ["O", "4e", 0, 0.1032, 0.25], ["O", "8f", 0.1103, 0.4452, 0.975], ["O", "8f", 0.2049, 0.0707, 0.6276]], "relaxed_in": "r²SCAN", "starting_structure": "a calculated one from the Open Quantum Materials Database"}, "ground_state": {"method": "r²SCAN", "program": "our DFT code", "energy_above_hull_meV_per_atom": 0, "magnetic_order": "none"}, "notes_on_the_results": {"notes": ["VASP then relaxed the perfect cell and three of the defect's structures in HSE06, on the same lattice. The perfect cell's atoms moved by up to 0.04 Å, which gained 0.08 eV, and the defect's structures were given the same moves beforehand. The valence-band top is the perfect cell's highest level, moved by r²SCAN's step from its k-point to the true top. The gap of 4.70 eV is HSE06's by our DFT code on r²SCAN's structure, plus the 0.01 eV by which relaxing widened it at the cell's k-point. These values leave out spin–orbit coupling, which narrows the ground state's gap by 0.04 eV.", "The study in r²SCAN has these doubts. At a charge of +1, but for the move of the valence-band top to HSE06's, holes are bound hardly more deeply than in the perfect crystal, if at all, and may lie on the host. So that charge isn't counted. Whether a charge more positive than 0 is stable isn't known, since that turns on an energy that this method can't give. The hybrid started only from its structures, so a level beside a charge of +1 isn't settled here either.", "With r²SCAN, VASP also relaxed the states that are stable or nearly so in a larger supercell, of 168 atoms whose images lie 12.8 Å apart, and corrected them likewise. That changed their energies by +0.08 eV at +1, +0.01 eV at 0 and +0.02 eV at −1. HSE06 wasn't run in that cell, and its energies at those charges are given the same changes.", "As the Fermi level rises through the gap, the defect's charge seems to go from +1 to 0, then −1. (+1/0) isn't settled, and came out 0.53 eV above the valence-band top and 4.17 eV below the conduction-band bottom. (0/−1) lies 0.93 eV above the valence-band top and 3.77 eV below the conduction-band bottom.", "Counting from the valence-band top, the study from r²SCAN's energies, in HSE06's gap of 4.69 eV on r²SCAN's structure, has (+1/0) at 0.29 eV; (0/−1) at 0.94 eV. Not all of that study's levels are settled.", "At a charge of −1, it has 6 O at 1.97 to 2.13 Å, where Ta had 6 O at 1.83 to 2.15 Å. At a charge of 0, with one unpaired electron and 77% of the atoms' spin on one O, it has 6 O at 1.99 to 2.11 Å, where Ta had 6 O at 1.83 to 2.15 Å. At a charge of +1, it has 6 O at 1.93 to 2.24 Å, where Ta had 6 O at 1.83 to 2.15 Å, and one O atom has moved 0.7 Å off its site, and two O have formed a bond of 1.50 Å.", "The defect's own relaxation in HSE06 gained 0.02 eV at +1, 0.05 eV at 0 and 0.01 eV at −1.", "At a charge of 0 the defect can capture an electron from the conduction-band bottom, which frees 3.77 eV. The atoms then move, by 3.6 amu^½ Å in mass-weighted distance, and give 1.61 eV to phonons, so the emission peaks at 2.16 eV. Of that relaxation, 0.36 eV is the correction for the cell's size, mostly for the ions' polarisation beyond it. The motion and its forces are only those within the cell. By the forces that set off that motion, the phonons' mean energy is 51 meV, and so the Huang–Rhys factor is 32. That makes the band 0.67 eV wide at half its height in the cold, and 0.78 eV at 300 K. The two states' parabolas cross 0.72 eV up, which is the classical barrier to capture without light. Any error in HSE06's gap passes into these energies. Stiff modes rule the phonons' mean energy, so the Huang–Rhys factor is a lower bound. In our one test, HSE06 put the emission of C in GaN 0.6 eV too low.", "This defect has no settled list of stable charges in HSE06, so the functionals aren't compared on those, or on whether it has donor or acceptor levels. The one level that can be compared is (0/−1): r²SCAN and HSE06 put it 20% and 20% of the way up their gaps, and differ by under 1% of the gap. Levels that aren't settled in HSE06 are left out of this comparison, and the functionals may differ more on those. These results aren't independent: the hybrid starts from r²SCAN's structures and spins and tries no other charge, and r²SCAN takes HSE06's band edges. The defect wasn't calculated in DD-RSH-CAM.", "Across a series of dopants on Ta's site in this crystal, r²SCAN, HSE06 and DD-RSH-CAM mostly agree on the trend of the levels that all three give as values. Among 12 dopants, 37 pairs of those levels have the same charges and lie at least 5% of the gap apart in some functional, and all three put 31 of these pairs in the same order. That leaves out any level that one of them doesn't settle, on which they may agree less. On whether a dopant can turn positive, negative, both or neither anywhere in the gap, they agree for 11 of the 12 whose stable charges all three give."]}, "run_times": {"this_property": ["Our DFT code, r²SCAN single point (14 atoms, 60 k-points): 4 s on 4 vCPUs (AMD EPYC).", "Our DFT code, HSE06 single point with band energies (14 atoms, 36 k-points, bands at 7 k-points): 61 s on 16 vCPUs (AMD EPYC).", "Our DFT code, r²SCAN single point with band energies (14 atoms, 120 k-points, bands at 4 k-points): 8 s on 4 vCPUs (AMD EPYC).", "Our DFT code, r²SCAN DFPT Γ-point phonons, permittivity and Born charges with their ground state (14 atoms, 60 k-points, further k-points of its own for the field's response): 23 s on 16 vCPUs (AMD EPYC).", "pydefect, finite-size charge corrections, 32 runs: 2 to 4 s each on 4 vCPUs, summing to 75 s.", "Its runs, timed or not, include those on the perfect crystal, and the semilocal search for the defect's structures."]}}